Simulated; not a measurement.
{"formula": "Er2CuGe4O12", "space_group": "P-1", "property": "Bader charges", "method": {"name": "r²SCAN+U (U = 3 eV on Cu), with Bader's analysis of the density", "program": "our DFT code", "known_error": "In our tests on ten compounds of lanthanides with 4f in the core, our DFT code's charge on the lanthanide was 0.03 to 0.08 e higher than VASP's, and no other element's differed by more."}, "notes": ["Sites are numbered by element in the order of the structure's list, and are given only where an element's atoms differ by 0.05 e or more.", "A Bader charge is not an oxidation state: in a salt it's usually smaller, and in an alloy it also counts how the atoms share the space.", "Our own script averages the atoms' charges, and gives any maximum of the density on a bond between two like atoms of a non-metal or metalloid to those atoms.", "The remaining notes are on the crystal's structure and ground state.", "Er is calculated as trivalent, with its 4f electrons held in the core, so their moment and levels are left out. Its PAW file is pslibrary's, regenerated with an added f projector that was set by agreement with VASP.", "In our tests on ten oxides and oxychlorides of divalent Cu, the gap in r²SCAN with a U missed measured ones by 0.4 eV on average, and was from 1.0 too narrow to 0.4 too wide.", "r²SCAN+U can choose the wrong magnetic order, or give one to a crystal that really has none."], "caution": "The crystal's structure or ground state is in some doubt; see the notes after the results.", "structure": {"cell": {"a": 4.924, "b": 7.135, "c": 7.848, "alpha": 66.56, "beta": 87.38, "gamma": 77.67}, "sites": [["Er", "2i", 0.0465, 0.7687, 0.4533], ["Cu", "1a", 0, 0, 0], ["Ge", "2i", 0.4199, 0.3811, 0.793], ["Ge", "2i", 0.4614, 0.164, 0.2245], ["O", "2i", 0.2174, 0.4236, 0.6018], ["O", "2i", 0.2259, 0.065, 0.3904], ["O", "2i", 0.2479, 0.0109, 0.7955], ["O", "2i", 0.2527, 0.7733, 0.1949], ["O", "2i", 0.2671, 0.2998, 0.01], ["O", "2i", 0.4089, 0.6565, 0.7138]], "relaxed_in": "r²SCAN+U (U = 3 eV on Cu)", "starting_structure": "a measured one from the Crystallography Open Database"}, "values": {"mean_charges_e": {"Er": 2.27, "Cu": 1.29, "Ge": 2.49, "O": -1.32}, "charges_of_unlike_sites_e": {"O1": -1.33, "O2": -1.35, "O3": -1.29, "O4": -1.3, "O5": -1.28, "O6": -1.34}, "mean_basin_volumes_Å3": {"Er": 12.8, "Cu": 10.5, "Ge": 7.8, "O": 15.0}}, "ground_state": {"method": "r²SCAN+U", "program": "our DFT code", "energy_above_hull_meV_per_atom": 23, "magnetic_order_without_4f_moments": "ferromagnetic", "kind_of_order_is_decided_in_this_method": false}, "notes_on_the_results": {"notes": ["The remaining notes are on the crystal's structure and ground state.", "The magnetic order is undecided, since the lowest states are too close to rank with confidence.", "The gap depends on the order: in r²SCAN+U and on the same k-points, another state, with opposed spins and no net moment, has a gap that is 0.11 eV wider."]}, "run_times": {"this_property": ["Our DFT code, r²SCAN+U single point with Bader charges (19 atoms, 192 k-points, spin-polarised): 83 s on 16 vCPUs (AMD EPYC)."]}}